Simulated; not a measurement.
{"formula": "Cr2GeTe6", "space_group": "P-31m", "property": "magnetocrystalline anisotropy and orbital moments", "method": {"name": "r²SCAN with spin–orbit coupling, in the projected form, by second variation, summed by tetrahedra", "program": "dft", "known_error": "On 20 ferromagnetic metals in our tests, given their measured structures and orders, it had the measured easy direction for 16 and the anisotropy constant within a factor of two for 10, but another order can reverse its sign. r²SCAN has no unique form for spins that can tilt. On 60 random magnets with small cells, in the DFT code but with smearing, older PAW data and coarser k-meshes, the spin–orbit part in its multicollinear form, which we trust less, differed from the projected form's by a median of 21%, and had the other sign for 6. In the projected form, second variation came within 10% of self-consistent runs for 56 of the 58 of those that had both."}, "notes": ["The anisotropy is for 0 K, and includes the dipolar energy. We haven't tested the orbital moments against measurements.", "The remaining notes are on the crystal's structure and ground state.", "r²SCAN+rVV10 can give a metal moments that are too large, or that the real one lacks, and can choose the wrong order."], "caution": "The crystal's structure or ground state is in some doubt; see the notes after the results.", "values": {"anisotropy_constant_MJ_per_m3": -0.67, "anisotropy_energy_meV_per_magnetic_atom": -0.49, "easy_plane_at_right_angles_to": "c", "direction_is_clear_of_the_k_point_error": true, "orbital_moments_μB": {"spins along c": {"Cr": 0.02, "Ge": -0.003, "Te": 0.023}, "spins along [1 −1 0]": {"Cr": 0.004, "Ge": -0.001, "Te": 0.018}}}, "structure": {"cell": {"a": 7.002, "c": 5.579}, "sites": [["Cr", "2c", "1/3", "2/3", 0], ["Ge", "1a", 0, 0, 0], ["Te", "6k", 0.3508, 0, 0.2643]], "relaxed_in": "r²SCAN+rVV10", "starting_structure": "a calculated one from the Alexandria database"}, "ground_state": {"method": "r²SCAN+rVV10", "program": "dft", "energy_above_hull_meV_per_atom": 62, "magnetic_order": "antiferromagnetic"}, "notes_on_the_results": {"notes": ["In the calculated order, spins are parallel out to 4.04 Å, and opposed in all of the Cr–Cr pairs at 5.58 Å and in all at 6.89 Å. The real crystal's pattern can be another.", "Spin–orbit coupling is added to the collinear state by second variation. In r²SCAN the spin moments within atomic spheres are Cr ±3.07, Ge ±0.07, Te ±0.16 μB.", "The spins lie in the plane at right angles to c. Along c they cost 0.49 meV per magnetic atom more, so K = −0.67 MJ/m³, to within about 0.06 from the k-points and how they are summed.", "In meV per magnetic atom, the energy along [1 −1 0] less that along c is made of −0.42 from spin–orbit coupling in second variation with smearing, −0.04 from removing the smearing and −0.03 from the dipolar fields between the atoms (without a sample's shape). Half the change in each element's spin–orbit energy is Cr +0.01, Ge +0.00, Te −0.38. That splits what two elements cause together equally between them, and would add up to the first part if second order were exact.", "Orbital moments are means over a site's atoms, projected on orthogonalised (Löwdin) atomic orbitals, in second variation, and positive where parallel to the atom's spin.", "The dipolar part is summed over the spin density of the run without spin–orbit coupling. It leaves out each atom's field on itself, taking an atom to be all the points that lie nearest to it.", "In its projected form, r²SCAN sees the spin density only along the direction that is being tested, so a tilt of the spins away from that direction has no exchange field.", "The finest k-mesh has 2,187 points. The directions' energies are summed on it by tetrahedra, which have no smearing but converge more slowly with the k-mesh. The density, the spin and orbital moments and the elements' shares have a Gaussian smearing of 0.1 eV. The PAW data and the cutoff, of 528 eV, are the defaults of the DFT code.", "The remaining notes are on the crystal's structure and ground state.", "The Cr ions lie on a symmetry axis and, by a rough count from the net moment, may have their d level partly filled. Uniform strains that split it led to no clearly lower state, but no run started from a Jahn–Teller distortion that alternates from ion to ion. So r²SCAN+rVV10 could have missed a gap that needs such a distortion, or an order of the orbitals or charges."]}, "run_times": {"this_property": ["r²SCAN single point (18 atoms, 81 k-points, spin-polarised): 20 s on 8 vCPUs (Intel Xeon).", "NumPy and SciPy, dipolar sum over the spin density: 9 s on 8 vCPUs (Intel Xeon).", "r²SCAN single point with force-theorem magnetic anisotropy, continued from the converged state, 2 runs (18 atoms, 81 k-points, spin-polarised): 4.1 min (648-point k-mesh for the non-self-consistent bands) and 8.8 min (2,187-point k-mesh for the non-self-consistent bands) on 8 vCPUs (Intel Xeon).", "Together these used 1.8 vCPU-hours."]}}